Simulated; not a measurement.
{"formula": "NiGeAs4", "space_group": "P2_1/c", "property": "electric field gradients and quadrupole couplings", "method": {"name": "r²SCAN", "program": "our DFT code", "known_error": "In our tests on 74 crystals, 83 quadrupole couplings of various elements lay typically 10% from the measured ones, and within 25% four times in five, though small ones can be far off."}, "notes": ["The gradients are for atoms at rest. Vzz is the tensor's principal value of largest size. A coupling is the size of eQVzz/h, for the isotope's tabulated quadrupole moment Q (Stone, IAEA, INDC(NDS)-0833, 2021). A site's number counts its element's sites in the structure's order.", "The gradient at Ni is less sure than the known error says. In our repeats of gradients over 0.3 × 10²¹ V/m² that passed our other checks, our DFT code's and VASP's sizes differed by over a quarter at 17 of 48 sites of Ni and 12 of 44 of Ir, against 4% of all others."], "caution": "Some of these results are doubtful; see the notes after them.", "values": {"sites": {"Ni": {"Vzz_1e21_V_per_m2": -1.27, "asymmetry": 0.48, "isotope": "61Ni", "quadrupole_coupling_size_MHz": 4.98, "highest_NQR_line_MHz": 2.58}, "Ge": {"Vzz_1e21_V_per_m2": -1.23, "asymmetry": 0.7, "isotope": "73Ge", "quadrupole_coupling_size_MHz": 5.83, "highest_NQR_line_MHz": 0.932}, "As1": {"Vzz_1e21_V_per_m2": 5.02, "asymmetry": 0.99, "isotope": "75As", "quadrupole_coupling_size_MHz": 37.7, "highest_NQR_line_MHz": 21.7}, "As2": {"Vzz_1e21_V_per_m2": -6.34, "asymmetry": 0.59, "Vzz_axis": "at 20° to its shortest bond (to Ni)", "isotope": "75As", "quadrupole_coupling_size_MHz": 47.7, "highest_NQR_line_MHz": 25.2}}}, "structure": {"cell": {"a": 6.013, "b": 5.994, "c": 5.993, "beta": 90.19}, "sites": [["Ni", "2a", 0, 0, 0], ["Ge", "2d", 0.5, 0, 0.5], ["As", "4e", 0.0981, 0.1286, 0.3738], ["As", "4e", 0.3644, 0.6044, 0.3955]], "relaxed_in": "r²SCAN", "starting_structure": "a calculated one from the Alexandria database"}, "ground_state": {"method": "r²SCAN", "program": "our DFT code", "energy_above_hull_meV_per_atom": 97, "magnetic_order": "none"}, "notes_on_the_results": {"notes": ["By Löwdin's projections, As1's p orbital along the axis of Vzz holds 1.05 electrons, and the two across it 1.18 each on average; As2's p orbital along the axis of Vzz holds 1.22 electrons, and the two across it 1.07 each on average. These counts move charge from anions to cations, so they compare only between sites with like neighbours, and to about 0.03 electron. In our tests an imbalance of under 0.2 electron followed the gradient poorly.", "At Ni and Ge, a coarser mesh of k-points may change the gradient by up to a quarter, or by 0.04 × 10²¹ V/m² where it is small.", "Where the asymmetry is near 1, Vzz's sign and axis say little."]}, "run_times": {"this_property": ["Our DFT code, r²SCAN single point with electric field gradients, 2 runs (12 atoms): 21 s (392 k-points) and 31 s (896 k-points) on 16 vCPUs (Intel Xeon).", "Our DFT code, r²SCAN single point (12 atoms, 392 k-points): 28 s on 16 vCPUs (Intel Xeon).", "Together these used 21 vCPU-minutes."]}}